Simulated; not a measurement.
{"film": "amorphous In–Ga oxide (In:Ga = 3:1)", "defect": "an oxygen vacancy", "method": "Plane-wave PAW DFT in VASP 6.6.1, with the potentials In_d, Ga_d_GW, Zn, O and H, at 450 eV, in a periodic amorphous cell of about 72 metal atoms, made self-consistent at the one k-point (¼, ¼, ¼). Each run begins with a rough one in PBEsol, which in a charged cell gives a BRMIX warning, as it starts from neutral atoms. Every run is a single point at a structure that r²SCAN relaxed in our DFT code, in a cell that a learned potential had quenched. A defect's structure is a minimum from a search about one site. It needn't be the lowest there, nor its charge the stable one. The cell has one defect for about 100 O, and a uniform background cancels any charge. Its O are matched to the perfect film's by the least movement, which also names any vacant site, and a distance from the defect is from the nearest of that site and its H. r²SCAN and LAK are meta-GGAs, and HSE06 is a screened hybrid. A shift is a core electron's binding energy, as XPS sees it, less its element's mean in the perfect cell. An initial-state shift has no hole, and is that of the depth of r²SCAN's 1s level, for the metals too. A shift with the hole comes from the cost in total energy of taking an electron from one atom's O 1s, In 3d, Ga 2p or Zn 2p shell and out of the cell, while the valence electrons relax, without spin, and the atoms and the other core electrons are held. That cost less the 1s level's depth is set against its mean over eight O, or two atoms of that metal, drawn at random from the perfect cell, and the difference is added to the initial-state shift. A defect's cell is aligned with the perfect one on the levels of the half of the atoms that lie furthest from the defect. The atoms described are any hydroxyl's O, the nearest metal to any H on metal and, where electrons are trapped, the nearby metal or pair of metals whose spheres gain most s electrons in r²SCAN. Beside an H, those must also match the metals that hold the electrons in our DFT code. If that leaves no O or no metal, the most changed one is added, which is that within 4 Å whose 1s level the defect moves most, up or down. In, Ga and Zn count as bonded to O within 2.65, 2.35 and 2.5 Å, and to H within 2.45, 2.2 and 2.25, and H to O within 1.3.", "film's_making": "The film is modelled by 8 cubic, periodic and stoichiometric cells of 180 atoms, with no surface and no hydrogen of their own. A learned potential cooled each from a melt, at 10 K/ps from 1,900 to 700 K, at no pressure. r²SCAN relaxed the cells to zero pressure, though a cube keeps a shear stress of about 1 GPa, and aged them: it put a vacancy (neutral, and +2) or a proton at each O, or a hydride beside each metal atom, relaxed, undid that and relaxed again, and kept any form that was over 0.04 eV lower with no O–O or metal–metal bond. A wider search can still find lower ones. A sputtered or ALD film isn't made so, and its structure may differ.", "known_errors": "An initial-state shift can have the wrong sign beside a defect: in our first 450 or so defects, r²SCAN's hole added 0.4 to 1.0 eV at a hydroxyl, and took 0.3 to 1.0 eV from a metal with trapped electrons, 0.2 ± 0.1 from a hydride's metal and 0.1 ± 0.2 from an O beside a vacancy. Beside a charged defect that was alone, with no free carriers, the shifts would be roughly 0.2 eV higher for each positive charge and lower for each negative one, which can be 100% of them, and that isn't added. The few drawn atoms leave the zero of the shifts with a hole unsure by about 0.04 eV, or 8% of a shift of 0.5 eV. In five defects' cells, a cutoff of 600 eV or four k-points moved r²SCAN's shifts by at most 0.01 eV, or 2% of their mean size. Between gases, such shifts were within about 5% of those of PySCF with all electrons, though each metal had only two or three gases. No larger cell was tried, and no second code has repeated a film.", "lab_check": "Against hydroxyls' measured O 1s shifts in eight crystalline hydroxides and oxyhydroxides, r²SCAN's were 14% (0.16 eV) off on average, mostly too small, which passes our bar of 25%. LAK's and HSE06's were 12% off. In amorphous InGaZnO₄, ZnGa₂O₄ and ZnAl₂O₄, seven separations of O 1s from a metal's line, less the same in that metal's own oxide, were 92% (0.23 eV) off in r²SCAN, which misses that bar, though the sources themselves scatter by 0.1 to 0.3 eV. The shifts of metal–metal bonds in GaSe and InSe had the right sign and were 33% too small, but are too few for a test. No shift at a vacancy or a hydride was checked.", "series": "XPS shifts: oxygen vacancies in amorphous In–Ga oxide (In:Ga = 3:1)", "cell": {"name": "cell 3, site 144", "atoms_with_no_defect": "In54 Ga18 O108", "side_Å": 13.35, "film's_density_g/cm³": 6.51}, "charge": "0", "metals_about_the_vacant_site_in_the_perfect_film": "In2Ga", "atoms_within_4_Å_of_the_defect_or_described_below,_by_their_numbers_in_this_cell,_xyz_in_Å": "the vacant site: 0.00 0.00 0.00; Ga 60: 1.47 -0.35 0.48; In 40: -0.89 0.65 1.86; O 112: -2.30 -0.75 -0.76; In 3: -1.04 -0.44 -2.35; O 75: -1.85 1.99 0.43; O 165: 2.56 -0.90 -1.03; Ga 71: -0.73 2.80 -0.80; O 93: -0.86 1.76 -2.34; O 131: 1.69 -2.16 1.35; O 88: 2.84 0.44 1.55; O 162: -2.60 -0.57 1.95; O 74: -0.04 -3.34 -0.66; O 160: 1.08 3.21 -0.63; O 140: 0.65 -1.14 -3.22; O 86: 0.39 0.15 3.47; In 23: 1.52 -2.66 -1.90; In 37: -3.58 0.82 -0.36; In 50: -3.01 -2.13 0.63; Ga 59: 0.49 -3.62 1.10", "about_this_form": ["In r²SCAN this form's highest filled level lies 0.3 to 0.7 eV under the conduction edge. "], "atoms": [{"line": "O 1s of atom 112", "is": "the most changed O within 4 Å", "neighbours_(and_how_many_O_each_metal_has)": "In at 2.04 Å (4 O), In at 2.06 Å (5 O), In at 2.09 Å (5 O)", "from_the_defect_Å": 2.54, "in_the_perfect_film": "In at 2.13 Å (5 O), In at 2.16 Å (6 O), In at 2.22 Å (5 O), In at 2.31 Å (6 O)", "moved_from_there_Å": 0.57, "initial-state_shift_in_r²SCAN_eV": 0.12, "of_which_the_change_from_the_perfect_film_eV": -0.39, "shift_with_the_hole_eV": {"r²SCAN": 0.1, "LAK": 0.08, "HSE06": 0.1}}, {"line": "Ga 2p of atom 60", "is": "a metal with a share of the trapped electrons", "neighbours": "O at 1.91, 1.94 and 2.02 Å; nearest metal In at 2.91 Å", "from_the_defect_Å": 1.58, "in_the_perfect_film": "O at 1.82, 1.85, 1.85 and 1.93 Å; nearest metal In at 3.16 Å", "moved_from_there_Å": 0.35, "s_electrons_gained_in_r²SCAN": 0.12, "initial-state_shift_in_r²SCAN_eV": 0.25, "of_which_the_change_from_the_perfect_film_eV": 0.18, "shift_with_the_hole_eV": {"r²SCAN": -0.36, "LAK": -0.36, "HSE06": -0.41}}, {"line": "In 3d of atom 40", "is": "a metal with a share of the trapped electrons", "neighbours": "O at 2.11, 2.12, 2.17 and 2.19 Å; nearest metal Ga at 2.91 Å", "from_the_defect_Å": 2.16, "in_the_perfect_film": "O at 2.08, 2.10, 2.15, 2.15 and 2.24 Å; nearest metal In at 3.34 Å", "moved_from_there_Å": 0.13, "s_electrons_gained_in_r²SCAN": 0.05, "initial-state_shift_in_r²SCAN_eV": 0.11, "of_which_the_change_from_the_perfect_film_eV": -0.02, "shift_with_the_hole_eV": {"r²SCAN": -0.37, "LAK": -0.44, "HSE06": -0.42}}], "other_atoms_within_4_Å": {"columns": "the atom (and its neighbours), its distance from the defect in Å, its initial-state shift in r²SCAN, and the change in that from the perfect film, in eV", "rows": ["In 3 (4 O, was 5 O) 2.61 0.23 -0.15", "O 75 (In3Ga) 2.75 0.26 -0.01", "O 165 (In2Ga) 2.90 0.04 0.02", "Ga 71 (4 O) 3.00 0.05 0.03", "O 93 (InGa2) 3.05 0.20 -0.01", "O 131 (In2Ga2) 3.06 0.35 -0.07", "O 88 (In3Ga) 3.26 -0.12 -0.08", "O 162 (In3, was In4) 3.30 -0.21 -0.38", "O 74 (In2Ga) 3.40 0.04 0.10", "O 160 (In2Ga) 3.44 0.18 -0.02", "O 140 (In3) 3.48 0.16 0.16", "O 86 (In4) 3.50 0.02 -0.22", "In 23 (6 O) 3.61 -0.27 0.00", "In 37 (5 O, was 6 O) 3.69 0.10 -0.10", "In 50 (5 O) 3.74 -0.12 -0.10", "Ga 59 (4 O) 3.82 -0.07 0.01"]}, "initial-state_shifts_in_r²SCAN_of_the_cell's_107_O": {"mean_change_from_the_perfect_film_of_the_11_within_4_Å_eV": -0.08, "greatest_eV": {"here": 0.77, "at_the_same_sites_in_the_perfect_film": 0.73}, "number_over_+0.8_eV": {"here": 0, "at_the_same_sites_in_the_perfect_film": 0}}, "mean_seconds_for_one_hole_on_16_vCPUs,_with_the_last_two_starting_from_r²SCAN's_orbitals": {"the start in PBEsol": 320, "r²SCAN": 460, "LAK": 633, "HSE06": 2815}, "run_times": ["r²SCAN ground state, with core levels and field gradients, in VASP, 2 runs (179 to 180 atoms): 660 to 1,358 s each on 16 vCPUs (Intel Xeon).", "single points with a core hole in r²SCAN, then LAK, then HSE06, in VASP, 3 runs (179 atoms): 3,597 to 4,927 s each on 16 vCPUs (AMD EPYC, Intel Xeon).", "LAK ground state, with core levels and field gradients, in VASP (179 atoms): 1,238 s on 16 vCPUs (AMD EPYC).", "HSE06 ground state, with core levels and field gradients, in VASP (179 atoms): 3,210 s on 16 vCPUs (AMD EPYC)."]}